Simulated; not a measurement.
{"material": "P6₃/mmc Zr(0001) on P6/mmm YCu₅(0001)", "family": "joints between two conductors", "design": {"substrate": "YCu5", "film": "Zr", "fit": 1}, "method": "One abrupt interface between two stoichiometric slabs in vacuum, at 0 K, with the film strained to the substrate. Indices are on the axes of each space group's standard setting. Each crystal was relaxed beforehand in r²SCAN+rVV10 in VASP. The learned potential PET-MAD ranked its faces and endings, and with D3 chose the arrangement, and but for magnetic metals and some other magnets set the film's thinning and inner displacements and each slab's far face, which DFT holds as they are. r²SCAN+rVV10 in our DFT code (PAW, 480 eV, dipole correction) relaxed up to 6 Å on each side of the interface, and the same atoms of each slab alone, for up to three pairs of endings. The values are those of the pair with the highest work of separation less the cost of its two cuts, which is the potential's less what the bare slabs gain in DFT.", "check_against_measurements": {"summary": "The works were compared with published values for 30 pairs. The 6 pairs of solid elements, whose values rest on estimated surface energies, were 0.27 J/m² off (root mean square), but the 24 of a metal on a carbide, nitride or boride, mostly measured as liquid drops and then raised by 28% (the median by which the solid metals' calculated surface energies exceed their liquids' measured surface tensions), were 1.3 J/m² too high on average, and their differences hardly beat predicting none (1.15 against 1.26 J/m²). The work functions of 41 faces, nearly all of elements, were 0.31 eV off, and 0.11 eV too low on average. Works between other compounds, and the distance, are unchecked. About a fifth of the library was added after this comparison: most of its magnets, ordered alloys and semimetals, every crystal of over 24 atoms, and those with Pr, Nd or a noble gas.", "properties": {"work of separation": {"bar": "missed, with an error in a change of 1.18 J/m², against a bar of 0.45 and 1.44 for predicting no change", "least_change_taken_as_resolved": "1.45 J/m²"}, "contact potential": {"bar": "missed, with an error in a change of 0.41 eV, against a bar of 0.30 and 0.82 for predicting no change", "least_change_taken_as_resolved": "0.45 eV"}}}, "warnings": ["Nothing tests how far the two crystals would react in time, or whether this interface could be grown. Other faces, endings or oxygen contents can give very different values."], "substrate": {"formula": "YCu5", "space_group": "P6/mmm", "lattice_lengths_A": [4.995, 4.995, 4.01], "face": "(0001)", "cells_in_the_ending": 1, "outer_planes_before_relaxing": "Cu₃, YCu₂ at 2.0 Å", "on_the_relaxed_bare_face": "each element's outermost atom lies at a depth of 0.0 Å for Cu and 1.8 Å for Y", "bare_work_function_eV": 4.64}, "film": {"formula": "Zr", "space_group": "P6_3/mmc", "lattice_lengths_A": [3.236, 3.236, 5.14], "face": "(0001)", "cells_in_the_ending": 1, "outer_planes_before_relaxing": "Zr, Zr at 2.6 Å", "note": "The lattice lengths are the unstrained crystal's, and the bare levels the strained film's.", "bare_work_function_eV": 4.37}, "fit": "7 cells of Zr(0001) on 3 of YCu₅(0001), with [1-540] along [1-100], in 64.8 Å² and 89 atoms; the film is strained by +1.0% and +1.0% in the plane and −0.6% along its normal", "values": {"work_of_separation_J_per_m2": 3.44, "shortest_distance_across_A": 2.54, "contact_potential_eV": -0.26}, "standard_errors": {}, "definitions": {"work_of_separation_J_per_m2": "The energy to part the interface into two relaxed slabs, with the film still strained.", "shortest_distance_across_A": "The shortest distance between an atom of the substrate and one of the film.", "contact_potential_eV": "The film's work function less the substrate's, on the bare faces that join."}, "search": ["the learned potential PET-MAD, with D3's dispersion, relaxed 32 placings of 2 pairs of endings, and has a work of separation of 3.69 J/m² for this one", "YCu₅ ends, before relaxing and in one cell of its face, in Cu₃, YCu₂ at 2.0 Å", "Zr ends, before relaxing and in one cell of its face, in Zr, Zr at 2.6 Å"], "other_endings": ["in the same DFT with YCu₅ ending in YCu₂, Cu₃ at 2.0 Å, which ranks 0.26 J/m² behind: contact potential +0.21 eV and work of separation 3.19 J/m², with a bare work function of 4.16 eV for YCu₅ and Zr–Cu nearest across (its joined cell's furthest atom, of Y, moved 0.54 Å)"], "bonding": "shortest distance across 2.54 Å (Zr–Cu, the film's atom first); contacts within 1.17 times their covalent radii and 0.7 Å of both atoms' shortest: Zr–Cu 30.9 per nm² at 2.54–3.43 Å", "structure": {"cell_A": [[0.0, 8.651, 0.0], [-7.492, -4.326, 0.0], [0.0, 0.0, 35.84]], "symbols": "Y Cu Cu Cu Cu Cu Y Cu Cu Cu Cu Cu Y Cu Cu Cu Cu Cu Y Cu Cu Cu Cu Cu Y Cu Cu Cu Cu Cu Y Cu Cu Cu Cu Cu Y Cu Cu Cu Cu Cu Y Cu Cu Cu Cu Cu Y Cu Cu Cu Cu Cu Zr Zr Zr Zr Zr Zr Zr Zr Zr Zr Zr Zr Zr Zr Zr Zr Zr Zr Zr Zr Zr Zr Zr Zr Zr Zr Zr Zr Zr Zr Zr Zr Zr Zr Zr", "substrate_atoms": 54, "positions_from_the_learned_potential_A": [[-5.0, 0.0, 6.99], [-4.99, 2.89, 6.77], [-2.5, 1.44, 6.77], [-1.25, 2.16, 8.78], [-5.0, 4.33, 8.78], [-3.74, 2.16, 8.78], [-5.0, 0.0, 10.83], [-4.99, 2.88, 10.78], [-2.5, 1.44, 10.78], [-1.25, 2.16, 12.75], [-5.0, 4.33, 12.81], [-3.76, 2.17, 12.76], [-5.0, -0.0, 15.13], [-4.98, 2.84, 14.81], [-2.55, 1.38, 14.66], [-1.26, 2.16, 16.49], [-4.96, 4.33, 16.87], [-3.65, 2.07, 16.79], [-0.0, 0.0, 6.99], [-7.49, -1.44, 6.77], [-5.0, -2.88, 6.77], [-3.75, -2.16, 8.78], [-0.0, 4.33, 8.78], [-6.24, -2.16, 8.78], [-0.0, 0.0, 10.83], [-0.0, 2.88, 10.78], [-4.99, -2.88, 10.78], [-3.75, 6.47, 12.79], [-7.49, 0.02, 12.75], [-6.23, -2.16, 12.76], [-7.42, 4.33, 14.92], [-7.45, -1.38, 14.68], [-5.0, -2.84, 14.81], [-3.78, -2.1, 16.86], [-0.26, 4.3, 16.76], [-6.35, -2.11, 16.81], [-2.5, 4.33, 6.99], [-2.5, -1.44, 6.77], [-0.0, 5.77, 6.77], [-6.24, 2.16, 8.78], [-2.5, 0.0, 8.78], [-1.25, 6.49, 8.78], [-2.5, 4.33, 10.83], [-2.5, -1.44, 10.78], [-7.49, 1.44, 10.78], [-6.24, 2.17, 12.79], [-2.5, -0.02, 12.74], [-1.25, 6.49, 12.79], [-2.56, 4.33, 14.93], [-2.52, -1.42, 14.76], [-7.47, 1.42, 14.77], [-6.2, 2.12, 16.87], [-2.25, 0.02, 16.72], [-1.24, 6.51, 16.73], [-3.33, -0.29, 29.07], [-1.54, 0.32, 26.66], [-3.32, -0.29, 24.06], [-1.52, 0.33, 21.47], [-3.34, -0.34, 19.03], [-5.47, -2.76, 29.07], [-3.68, 6.5, 26.66], [-5.46, -2.76, 24.06], [-3.62, 6.46, 21.51], [-5.42, -2.79, 19.14], [-2.26, 5.27, 29.07], [-0.47, 5.89, 26.66], [-2.25, 5.27, 24.06], [-0.47, 5.91, 21.4], [-2.27, 5.16, 18.86], [-0.12, 7.74, 29.07], [-5.82, 4.03, 26.66], [-0.11, 7.74, 24.06], [-5.89, 4.0, 21.54], [-0.12, 7.88, 18.85], [-4.4, 2.8, 29.07], [-2.61, 3.41, 26.66], [-4.39, 2.8, 24.06], [-2.61, 3.44, 21.5], [-4.49, 2.78, 19.13], [-1.19, 2.18, 29.07], [-6.89, -1.53, 26.66], [-1.18, 2.18, 24.06], [-6.9, -1.49, 21.54], [-1.18, 2.21, 19.04], [-6.54, 0.32, 29.07], [-4.75, 0.94, 26.66], [-6.53, 0.33, 24.06], [-4.74, 0.89, 21.53], [-6.48, 0.32, 19.0]], "relaxed_positions_A": [[-5.0, 0.0, 6.99], [-4.99, 2.89, 6.77], [-2.5, 1.44, 6.77], [-1.25, 2.16, 8.78], [-5.0, 4.33, 8.78], [-3.74, 2.16, 8.78], [-5.0, 0.0, 10.83], [-4.99, 2.88, 10.78], [-2.5, 1.44, 10.78], [-1.24, 2.16, 12.77], [-4.99, 4.32, 12.81], [-3.75, 2.18, 12.76], [-4.99, -0.01, 15.1], [-4.98, 2.85, 14.81], [-2.55, 1.37, 14.68], [-1.24, 2.15, 16.49], [-4.96, 4.32, 16.89], [-3.66, 2.05, 16.8], [-0.0, 0.0, 6.99], [-7.49, -1.44, 6.77], [-5.0, -2.88, 6.77], [-3.75, -2.16, 8.78], [-0.0, 4.33, 8.78], [-6.24, -2.16, 8.78], [-0.0, 0.0, 10.83], [0.0, 2.88, 10.78], [-4.99, -2.88, 10.78], [-3.74, 6.48, 12.8], [-7.49, 0.02, 12.76], [-6.23, -2.18, 12.76], [-7.41, 4.33, 14.93], [-7.43, -1.38, 14.68], [-4.99, -2.85, 14.8], [-3.79, -2.12, 16.88], [-0.26, 4.3, 16.76], [-6.32, -2.09, 16.81], [-2.5, 4.33, 6.99], [-2.5, -1.44, 6.77], [-0.0, 5.77, 6.77], [-6.24, 2.16, 8.78], [-2.5, 0.0, 8.78], [-1.25, 6.49, 8.78], [-2.5, 4.33, 10.83], [-2.5, -1.44, 10.78], [-7.49, 1.44, 10.78], [-6.24, 2.17, 12.8], [-2.5, -0.02, 12.76], [-1.24, 6.49, 12.79], [-2.56, 4.32, 14.95], [-2.51, -1.43, 14.78], [-7.46, 1.43, 14.78], [-6.18, 2.13, 16.88], [-2.24, 0.01, 16.75], [-1.23, 6.5, 16.74], [-3.37, -0.3, 29.09], [-1.58, 0.32, 26.68], [-3.36, -0.3, 24.08], [-1.57, 0.36, 21.5], [-3.39, -0.33, 19.04], [-5.51, -2.77, 29.09], [-3.72, 6.5, 26.68], [-5.5, -2.77, 24.08], [-3.64, 6.48, 21.53], [-5.43, -2.79, 19.15], [-2.3, 5.26, 29.09], [-0.51, 5.88, 26.68], [-2.29, 5.27, 24.08], [-0.5, 5.95, 21.43], [-2.28, 5.19, 18.89], [-0.16, 7.73, 29.09], [-5.86, 4.02, 26.68], [-0.15, 7.74, 24.08], [-5.93, 4.01, 21.57], [-0.13, 7.84, 18.9], [-4.44, 2.79, 29.09], [-2.65, 3.41, 26.68], [-4.43, 2.79, 24.08], [-2.62, 3.47, 21.51], [-4.5, 2.79, 19.15], [-1.23, 2.17, 29.09], [-6.93, -1.54, 26.68], [-1.22, 2.18, 24.08], [-6.96, -1.47, 21.54], [-1.22, 2.19, 19.03], [-6.58, 0.32, 29.09], [-4.79, 0.93, 26.68], [-6.57, 0.32, 24.08], [-4.79, 0.88, 21.55], [-6.54, 0.33, 19.02]], "largest_force_eV_per_A": 0.025}, "run_times": ["structure search with the learned potential PET-MAD and D3 (89 atoms): 123 s on 16 vCPUs (AMD EPYC).", "r²SCAN+rVV10 relaxation of a slab in our DFT code, 4 runs (54 to 89 atoms): 26 to 152 s each on 16 vCPUs (AMD EPYC).", "r²SCAN+rVV10 single point of a slab in our DFT code, 4 runs (54 to 89 atoms): 45 to 170 s each on 16 vCPUs (AMD EPYC).", "r²SCAN+rVV10 relaxation of a slab in our DFT code (35 atoms): 71 s on 16 vCPUs (AMD EPYC).", "r²SCAN+rVV10 single point of a slab in our DFT code (35 atoms): 72 s on 16 vCPUs (AMD EPYC)."]}